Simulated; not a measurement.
{"formula": "Mg3NF3", "space_group": "Pm-3m", "property": "Bader charges", "method": {"name": "r²SCAN, with Bader's analysis of the density", "program": "our DFT code", "known_error": "In our tests on over 100 crystals, our DFT code's and VASP's mean charges of an element differed by 0.01 e in the median, and by about 0.3 e at most, in perchlorates, where our DFT code's match a calculation with all the electrons."}, "notes": ["A Bader charge is not an oxidation state: in a salt it's usually smaller, and in an alloy it also counts how the atoms share the space.", "Our own script averages the atoms' charges, and gives any maximum of the density on a bond between two like atoms of a non-metal or metalloid to those atoms.", "The remaining notes are on the crystal's structure and ground state.", "The gap in r²SCAN is typically 20 to 30% too narrow, by our tests."], "values": {"mean_charges_e": {"Mg": 1.75, "N": -2.4, "F": -0.94}, "mean_basin_volumes_Å3": {"Mg": 4.7, "N": 18.1, "F": 14.1}}, "structure": {"cell": {"a": 4.205}, "sites": [["Mg", "3c", 0, 0.5, 0.5], ["N", "1b", 0.5, 0.5, 0.5], ["F", "3d", 0.5, 0, 0]], "relaxed_in": "r²SCAN", "starting_structure": "a measured one from the Crystallography Open Database"}, "ground_state": {"method": "r²SCAN", "program": "our DFT code", "energy_above_hull_meV_per_atom": 0, "magnetic_order": "none"}, "run_times": {"this_property": ["Our DFT code, r²SCAN single point with Bader charges (7 atoms, 500 k-points): 3 s on 4 vCPUs (Intel Xeon)."]}}